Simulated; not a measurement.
{"formula": "Y4MgMn3O12", "space_group": "P-1", "property": "magnetic ground state among collinear orders", "method": {"name": "r²SCAN+U (U = 1.7 eV on Mn)", "program": "dft", "known_error": "On oxides and halides with a U in our tests, it told rightly whether a magnet has a net moment or is an antiferromagnet in 158 of 184, missed measured ordered moments by 0.3 μB on average, and gave an order to 10 of 11 that really have none. Its competing phases and elements may have used one too. Put on one zero, their energies agreed within 0.13 meV per atom in nine of ten, but about one magnetic run in fifty ended in another state."}, "notes": ["The moments are spins alone, and a site's is that within a sphere whose radius is about 0.4 of its atom's shortest bond.", "A label such as Mn1 counts that element's sites, in the structure's order.", "In our tests on oxides, the gap in r²SCAN with a U missed measured ones by 0.5 eV on average, and was about as often too wide as too narrow."], "caution": "Some of these results are doubtful; see the notes after them.", "values": {"magnetic_order": "ferromagnetic", "kind_of_order_is_decided_in_this_method": true, "net_moment_μB_per_formula_unit": 11.0, "magnetisation_T": 0.58, "site_moments_μB": {"Mn1": 3.31, "Mn2": 2.72, "Mn3": 3.34, "O2": 0.03}, "list_of_orders": [{"order": "parallel spins", "energy_meV_per_magnetic_atom": 0}, {"order": "spins opposed in none of the Mn2–Mn3 pairs at 3.78 Å, half of the Mn1–Mn3 pairs at 3.82 Å, none at 3.86 Å and half of the Mn1–Mn1 pairs at 5.25 Å", "energy_meV_per_magnetic_atom": 7.0}, {"order": "spins opposed in half of the Mn2–Mn3 pairs at 3.78 Å, none of the Mn1–Mn3 pairs at 3.82 Å, none at 3.86 Å and none of the Mn1–Mn1 pairs at 5.25 Å", "energy_meV_per_magnetic_atom": 11.2}, {"order": "spins opposed in all of the Mn2–Mn3 pairs at 3.78 Å, all of the Mn1–Mn3 pairs at 3.82 Å, all at 3.86 Å and none of the Mn1–Mn1 pairs at 5.25 Å", "energy_meV_per_magnetic_atom": 66}]}, "structure": {"cell": {"a": 5.25, "b": 5.606, "c": 7.553, "alpha": 89.69, "beta": 89.55, "gamma": 89.34}, "sites": [["Y", "2i", 0.0211, 0.5743, 0.7534], ["Y", "2i", 0.4849, 0.0699, 0.7498], ["Mg", "1a", 0, 0, 0], ["Mn", "1b", 0, 0, 0.5], ["Mn", "1e", 0.5, 0.5, 0], ["Mn", "1h", 0.5, 0.5, 0.5], ["O", "2i", 0.1041, 0.0348, 0.2568], ["O", "2i", 0.2071, 0.3199, 0.5574], ["O", "2i", 0.2068, 0.3135, 0.9474], ["O", "2i", 0.3039, 0.8123, 0.5528], ["O", "2i", 0.3176, 0.7907, 0.9418], ["O", "2i", 0.3871, 0.5386, 0.2404]], "relaxed_in": "r²SCAN+U (U = 1.7 eV on Mn)", "starting_structure": "a guess, made by putting other elements into another crystal's structure, and relaxing or resizing it with learned potentials"}, "ground_state": {"method": "r²SCAN+U", "program": "dft", "energy_above_hull_meV_per_atom": 8}, "notes_on_the_results": {"notes": ["By their coarse meshes of k-points, the list's energies can be several meV off.", "The pairs that O bridges at over 140° are Mn–O–Mn at 3.78 to 3.86 Å (143 to 145°).", "This is the lowest state found from 21 collinear starts. The list's distances and energies, per Mn, are from rougher runs with fewer k-points, on the structure relaxed from parallel spins. With the two compared states relaxed and with the full k-points, the best other state of short period lies 9.7 meV per Mn higher. An order that turns over less often, as with two layers up and two down, lies closer to parallel spins, at +6.6 meV per Mn with the full k-points, but isn't counted as the best other state. The gap depends on the magnetic order: on the k-points of the final runs in r²SCAN+U, an order with opposed spins at +9.7 meV per Mn has a gap about 0.3 eV wider than the given order's. The list leaves out further states, from +14.9 up.", "The electrons with a U may settle in several states, and this is the lowest that a search found in this cell."]}}